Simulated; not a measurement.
{"formula": "In4Sb3Se", "space_group": "I-42m", "property": "electron–phonon coupling and superconductivity", "method": {"name": "Harmonic phonons and their coupling to the electrons by linear response in r²SCAN, without spin–orbit coupling, and then the isotropic Eliashberg equations, with an assumed μ* of 0.13, the conventional value (arXiv:cond-mat/9604124), which we take at the phonons' root mean square energy", "program": "dft", "known_error": "In our tests on 39 superconductors it gave 0.3 to 5.5 times the measured transition temperature, and typically 1.3 times, on 20 its λ was typically 1.5 times the value inferred from experiment, and a few metals that hardly superconduct, or don't, got transitions of up to 12 K."}, "notes": ["The mesh of phonons stands for a supercell 13 Å wide. The electrons' smearing of 0.4 eV, with which the phonons were calculated, can hide a weak charge-density wave. For the sums over the Fermi surface, the phonons and their coupling were interpolated onto a much denser mesh.", "Our own script gets the gap at 0 K, which is Δ and not 2Δ, from the isotropic transition by Mitrović's fit, the coherence length from that gap, and the penetration depth from λ and the plasma energy, as means over directions for a crystal without defects."], "caution": "Some of these results are doubtful; see the notes after them.", "structure": {"cell": {"a": 6.535, "c": 12.913}, "sites": [["In", "8i", 0.2453, 0.2453, 0.3772], ["Sb", "2a", 0, 0, 0], ["Sb", "4d", 0, 0.5, 0.25], ["Se", "2b", 0, 0, 0.5]], "relaxed_in": "r²SCAN+rVV10", "starting_structure": "a calculated one from the Alexandria database"}, "values": {"electron_phonon_coupling_lambda": 0.45, "lambda_by_the_element_that_moves": {"In": 0.24, "Sb": 0.16, "Se": 0.05}, "three_lowest_branches_share_of_lambda_percent": 41, "most_strongly_coupled_share_of_the_zone_that_gives_half_of_lambda_percent": 44, "superconducting_temperature_K": 0.24, "superconducting_temperature_at_other_mu_star_K": {"0.10": 0.47, "0.16": 0.11}, "superconducting_temperature_anisotropic_K": 0.26, "superconducting_temperature_by_mcmillans_formula_K": 0.3, "superconducting_temperature_by_allen_and_dynes_formula_K": 0.3, "superconducting_gap_meV": 0.037, "london_penetration_depth_nm": 82, "coherence_length_nm": 2600, "sommerfeld_coefficient_with_phonon_enhancement_mJ_per_K2_per_mol_of_formula_units": 7.0, "states_of_both_spins_at_fermi_level_per_eV_per_atom": 0.26, "plasma_energy_eV": 2.9, "root_mean_square_fermi_speed_1e6_m_per_s": 0.66, "coupling_weighted_logarithmic_mean_phonon_energy_meV": 6.2, "coupling_weighted_root_mean_square_phonon_energy_meV": 9.7, "lambda_times_mean_square_phonon_energy_meV2": 43, "phonon_energy_below_which_half_of_lambda_lies_meV": 5.0, "highest_phonon_energy_meV": 21}, "ground_state": {"method": "r²SCAN+rVV10", "program": "dft", "energy_above_hull_meV_per_atom": 103, "magnetic_order": "none"}, "notes_on_the_results": {"notes": ["The values aren't for the structure given, but for the one to which it relaxes again in r²SCAN without dispersion forces, where its volume is 1.8% larger.", "The anisotropic transition temperature is from equations that let the gap vary over the Fermi surface, and follow the density of states away from the Fermi level. At a quarter of that temperature, the middle 90% of the states at the Fermi level have gaps of 0.031 to 0.046 meV, a spread of 39% of their mean. With a transition under 1 K, that spread is unsure, and isn't among the values.", "With an eighth of the points on the mesh for the Fermi surface, λ comes out within 1%, and the transition within 0.1 K. The full mesh's density of states is within 3% of the converged one. The phonons' own mesh wasn't refined. The phonons were calculated directly at none of the wavevectors that would double the primitive cell, so an instability there could be missed."]}, "run_times": {"this_property": ["r²SCAN single point (8 atoms, 32 k-points): 11 s on 4 vCPUs (Intel Xeon).", "r²SCAN relaxation (8 atoms, 147 k-points, 4 steps): 34 s on 4 vCPUs (Intel Xeon).", "r²SCAN relaxation (8 atoms, 392 k-points, 2 steps): 7 s on 16 vCPUs (AMD EPYC).", "r²SCAN DFPT electron–phonon coupling with its ground state, Boltzmann resistivity and Eliashberg equations (8 atoms, 243 k-points, 9-point q-mesh, 4,608-point fine k- and q-mesh): 42 min on 60 vCPUs (Intel Xeon).", "Together these used 42 vCPU-hours."]}}